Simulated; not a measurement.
{"formula": "Ra2CaPoO6", "space_group": "Fm-3m", "property": "refractive index and optical absorption", "method": {"name": "r²SCAN by independent particles, moved to HSE06's gap, without excitons, local fields, phonons or spin–orbit coupling", "program": "dft", "known_error": "In our tests on 54 crystals with direct gaps over 1.2 eV, it missed the refractive index measured below the gap by 3% on average, while Abbe numbers were about a quarter too high, and absorption near the edge was often only half the measured."}, "notes": ["If p, d or f levels of Po form a band edge, spin–orbit coupling mixes them, which can brighten a weak or forbidden transition, though not one that parity forbids.", "The onsets share the error of HSE06's gap. In our tests on 150 semiconductors to which it gave 1 to 4 eV, HSE06 missed the measured gap by 0.3 eV on average, and was up to about 1 eV too narrow in ionic ones.", "The remaining notes are on the crystal's structure and ground state.", "Nearly all the compounds of Po and Ra from which the hull is built are copies of like elements' compounds, so a missing competing phase is likelier than usual."], "caution": "The crystal's structure or ground state is in some doubt; see the notes after the results.", "values": {"refractive_index_at_long_wavelengths": 1.98, "electronic_permittivity": 3.94, "refractive_index_at_589_nm": 2.04, "abbe_number": 25, "onset_of_direct_absorption_at_1_per_μm_eV": 3.58, "onset_above_band_gap_eV": 0.46, "onset_of_direct_absorption_at_10_per_μm_eV": 4.11, "direct_absorption_at_589_nm_per_μm": 0, "efficiency_of_an_ideal_solar_cell_0.5_μm_thick_by_direct_absorption_percent": 1.0}, "structure": {"cell": {"a": 8.681}, "sites": [["Ra", "8c", 0.25, 0.25, 0.25], ["Ca", "4a", 0, 0, 0], ["Po", "4b", 0.5, 0.5, 0.5], ["O", "24e", 0.2644, 0, 0]], "relaxed_in": "r²SCAN", "starting_structure": "a guess, made by putting other elements into another crystal's structure, with its cell estimated from like compounds, by learned potentials and a fit to DFT's volumes"}, "ground_state": {"method": "r²SCAN", "program": "dft", "energy_above_hull_meV_per_atom": 0, "magnetic_order": "none"}, "notes_on_the_results": {"notes": ["Every transition is moved up by 1.02 eV, which makes the least direct gap 3.12 eV, as in HSE06. That is also its band gap.", "The transition across r²SCAN's least direct gap, at Γ, is forbidden or nearly so: its Kane energy 2|p|²/m is under 0.01 eV. The first transition at that point whose mean Kane energy is 1 eV or more lies 0.46 eV higher.", "Direct absorption that is under 1 per μm, but can still matter in a thick piece, begins at the least direct gap of 3.12 eV.", "Up to 10 eV, the mean ε₂, smoothed by 0.1 eV, has peaks of 2.8 at 4.7 eV, 8.0 at 7.9 eV and 6.2 at 9.4 eV.", "Sunlight (AM1.5G) offers 1.3 mA/cm² above the band gap of 3.12 eV, of which a film 500 nm thick on a mirror, with no reflection at its front, absorbs 0.4. With only the radiative loss of a perfect absorber with that gap, a film's efficiency would be 1.0%.", "The remaining notes are on the crystal's structure and ground state.", "Spin–orbit coupling narrows the gap in r²SCAN little, if at all. In our tests on such compounds of Pb, Bi or Po, that gap was typically 20 to 30% narrower than HSE06's, which may itself be too wide."]}, "run_times": {"this_property": ["HSE06 single point with band energies (10 atoms, 4×4×4 k-mesh, bands at 1 k-point): 17 s on 16 vCPUs (Intel Xeon).", "r²SCAN single point with independent-particle optics, 2 runs (10 atoms, 5×5×5 k-mesh): 10 s (1 k-point for the optics, 31 empty bands) and 80 s (49 empty bands, k·p interpolation between the k-points) on 4 vCPUs (Intel Xeon).", "Together these used 11 vCPU-minutes."]}}